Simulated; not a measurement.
{"title": "On HfF₄(100), one Hf atom takes 2 NH₂ in exchange for the surface's halide", "sort": "ligand exchange", "process": "A model of a step in thermal atomic layer etching. Materials and reagents are varied systematically, so this pair needn't be a known or workable etch.", "surface": "HfF₄(100). The reacting atom is one of the top Hf atoms, chosen for its low coordination. It starts with 6 F as neighbours, of which 1 F is terminal.", "notation": "Each energy is that of its equation's right side less the left, so it's negative where energy is released. What isn't in square brackets is a gas.", "series": [{"series": "On fluorides and fluorinated surfaces, a metal atom takes 2 NH₂ in exchange for the surface's halide", "what_changes": "the surface", "here": "HfF₄(100)"}, {"series": "On HfF₄(100), one Hf atom takes 2 of an anionic ligand in exchange for the surface's halide", "what_changes": "the ligand", "here": "NH₂"}, {"series": "On HfF₄(100), one Hf atom takes one NH₂ after another", "what_changes": "their number", "here": 2}], "method": {"slab": "The slab was cut from the crystal, at r²SCAN+rVV10's lattice, as a stoichiometric and nonpolar one whose ending the learned potential PET-MAD chose. Both its sides were relaxed in r²SCAN+rVV10 before its lowest atoms were held. For this record DFT relaxed all but the 54 held atoms of the slab's 160 (Hf₃₂F₁₂₈), in a periodic cell of 12.51 by 12.51 Å at 104° (1.52 nm²) that is 32.5 Å high.", "dft": "Plane-wave PAW DFT in our DFT code, with a cutoff of 570 eV (around which the plane waves fade out), the Γ point alone, Gaussian smearing of 0.02 eV and a dipole correction. Each gas is one molecule in a box, at the same cutoff. Structures were converged on r²SCAN+rVV10's own forces, to 0.03 eV/Å unless a doubt says otherwise, by our optimiser, in which a learned potential only chooses the next point. Each energy is then a single point with a search for lower electronic states, magnetic ones included. The values in HSE06-D3(BJ), rev-vdW-DF2, RPBE and ωB97M-V are such single points on r²SCAN+rVV10's structures, and not those methods' own minima or saddles. RPBE has no dispersion term, so can put a state that dispersion binds, as it does a large adsorbed molecule, far too high.", "search": "Each changed surface was searched with the potential PET-MAD-S 1.6, learned from r²SCAN without spin, with D3(BJ) added, in 144 to 480 relaxations from random starts, short hot dynamics, ligands placed anew and hops of anions. Only forms in which every ligand is whole and bonded to the reacting atom, and no other metal atom has moved by over 1.6 Å, were counted. Those counts include a deeper search, from new starts and with more moves of anions, for the surface with 2 NH₂ on its Hf atom and 2 F fewer and the surface without its Hf atom and 4 F. For the surface with 2 NH₂ on its Hf atom and 2 F fewer, DFT also relaxed a form that was found from another start, or on the matching slab of Zr. The vacancy was also searched without the limit on moves, which gained 0.1 eV at most. Molecules' shapes and spins were searched with the learned potential OrbMol-v2. DFT relaxed the lowest one or few of each, and its own lowest is given. A lower form may exist.", "crystal": "The bulk crystal is HfF₄ in the space group C2/c, relaxed in r²SCAN+rVV10, with a 3×3×4 mesh of k-points."}, "known_errors": ["This sort missed our check against the temperatures at which chlorosilanes and TiCl₄ begin to etch fluoride powders, which tests only an order. Over 17 cases, the energy of an atom's whole removal from one flat face in r²SCAN+rVV10 put 28 of 38 like pairs (74%) in the measured order, where the mark was 75% and chance gives 50%. Those cases rest on seven slabs, and no other ligand or sort of surface was tested.", "A search with twice the effort and another seed led DFT to a form of one of the changed surfaces over 0.1 eV lower in 11 of 46 repeated cases (by up to 1.33 eV). Those repeats were made without any deeper search. On halides, slabs with 1.5 to 2.1 times the atoms changed 12 cases' energies by 0.076 eV on average (2.1% of their mean size), and by at most 0.22. VASP, on the same structures and where it found the same total moments, changed 26 cases' energies by 0.035 eV on average (1.3% of their mean size), and by at most 0.18. A finer k-mesh changed 24 cases' energies by 0.007 eV on average (0.2% of their mean size), and by at most 0.08.", "With two or more ligands on the atom, one search alone can miss a far lower form. ", "Molecules and crystals passed our check of the changes between like cases, against measured or tabulated enthalpies, which include the vibrations that these energies lack. r²SCAN+rVV10's mean errors, with their shares of the enthalpies' mean size, were 0.17 eV (5%) for 19 sublimations of halides, 0.10 eV (9%) for 13 gaseous dimers and adducts, 0.31 eV (33%) for 9 gas reactions that each exchange two to four F for Cl (half of it from InF₃ alone) and 0.33 eV (35%) for 4 reactions that form gaseous acetylacetonates. In the first two groups its values mostly lie above the enthalpies. On r²SCAN+rVV10's structures the four shares were 4, 8, 50 and 52% in HSE06-D3(BJ); 11, 10, 39 and 46% in rev-vdW-DF2; 43, 42, 41 and 53% in RPBE; 4, 5, 35 and 24% in ωB97M-V.", "Energies are electronic ones, extrapolated to no smearing, with no zero-point, thermal or entropy terms and no spin–orbit coupling. They hold for this slab and coverage, and the slab's size wasn't varied for this case.", "These are differences between minima. No barrier was calculated, nor any decomposition of the ligands, and each gas is the one written molecule, though some would condense or form larger ones."], "values": [{"quantity": "energy to take up the last ligand from its acid", "definition": "[the surface with 1 NH₂ on its Hf atom and 1 F fewer] + NH₃ → [the surface with 2 NH₂ on its Hf atom and 2 F fewer] + HF", "eV": {"r²SCAN+rVV10": 0.83, "HSE06-D3(BJ)": 0.72, "rev-vdW-DF2": 0.79, "RPBE": 0.91, "ωB97M-V": 0.79}, "agreement": "The 4 methods with dispersion agree on the sign, and span 0.11 eV, or 13% of r²SCAN+rVV10's value. RPBE, without dispersion, has the same sign as r²SCAN+rVV10."}, {"quantity": "energy for the atom to leave with its ligands", "definition": "[the surface with 2 NH₂ on its Hf atom and 2 F fewer] → [the surface without its Hf atom and 4 F] + HfF₂(NH₂)₂", "eV": {"r²SCAN+rVV10": 4.46, "HSE06-D3(BJ)": 4.12, "rev-vdW-DF2": 3.53, "RPBE": 1.45, "ωB97M-V": 4.51}, "agreement": "The 4 methods with dispersion agree on the sign, and span 0.98 eV, or 22% of r²SCAN+rVV10's value. RPBE, without dispersion, has the same sign as r²SCAN+rVV10."}, {"quantity": "energy for the atom to leave as its plain halide", "definition": "[the starting surface] → [the surface without its Hf atom and 4 F] + HfF₄", "eV": {"r²SCAN+rVV10": 3.65, "HSE06-D3(BJ)": 3.23, "rev-vdW-DF2": 2.69, "RPBE": 0.81, "ωB97M-V": 3.69}, "agreement": "The 4 methods with dispersion agree on the sign, and span 1.00 eV, or 27% of r²SCAN+rVV10's value. RPBE, without dispersion, has the same sign as r²SCAN+rVV10."}, {"quantity": "energy of the whole removal from this site", "definition": "[the starting surface] + 2 NH₃ → [the surface without its Hf atom and 4 F] + HfF₂(NH₂)₂ + 2 HF", "eV": {"r²SCAN+rVV10": 6.06, "HSE06-D3(BJ)": 5.48, "rev-vdW-DF2": 5.02, "RPBE": 3.21, "ωB97M-V": 6.0}, "agreement": "The 4 methods with dispersion agree on the sign, and span 1.04 eV, or 17% of r²SCAN+rVV10's value. RPBE, without dispersion, has the same sign as r²SCAN+rVV10."}, {"quantity": "energy of the whole removal from the bulk crystal", "definition": "[one Hf atom's share of the bulk crystal] + 2 NH₃ → HfF₂(NH₂)₂ + 2 HF", "eV": {"r²SCAN+rVV10": 5.14, "HSE06-D3(BJ)": 4.64, "rev-vdW-DF2": 4.3, "RPBE": 2.89, "ωB97M-V": 5.08}, "agreement": "The 4 methods with dispersion agree on the sign, and span 0.84 eV, or 16% of r²SCAN+rVV10's value. RPBE, without dispersion, has the same sign as r²SCAN+rVV10."}], "states": {"about": "All of these are r²SCAN+rVV10's, unless a key names another method. An atom's number is its place in the cell, and a bonded neighbour is any atom within about 1.3 times the sum of the covalent radii. A slab's gap and edges are those of the whole thin slab at its k-points, surface states and underside included, so they aren't the material's own. Where a molecule has no bound empty level, its LUMO is a state of its box. The dipole is the whole cell's, and is positive where its positive end is on top. Numbers differ from state to state. Positions are those of the reacting atom, its ligands and their bonded neighbours, or of the atoms around a vacancy, with the vacuum along +z.", "each": [{"state": "the starting surface", "formula": "Hf₃₂F₁₂₈", "bonded_neighbours_Å": {"Hf30": "F148 1.87, F128 2.01, F134 2.02, F117 2.02, F139 2.04, F109 2.11"}, "bonds_that_tie_it_to_the_surface_Å": {"Hf30": [2.01, 2.02, 2.02, 2.04, 2.11]}, "bader_charges_e": {"Hf30": 2.91}, "gap_eV": {"r²SCAN+rVV10": 6.05, "HSE06-D3(BJ)": 7.61}, "band_edges_from_the_vacuum_eV": {"r²SCAN+rVV10": {"highest_filled": -10.83, "lowest_empty": -4.78}, "HSE06-D3(BJ)": {"highest_filled": -11.99, "lowest_empty": -4.38}}, "dipole_e_Å": 0.0, "positions_Å": "Hf30 4.20 6.51 17.83; F109 5.38 6.00 16.17; F117 4.10 4.52 18.15; F128 5.95 7.34 18.35; F134 3.69 8.34 17.14; F139 2.76 6.08 16.46; F148 3.32 6.80 19.46"}, {"state": "the surface with 1 NH₂ on its Hf atom and 1 F fewer", "formula": "Hf₃₂NH₂F₁₂₇", "other_starts_relaxed_by_dft_lie_higher_by_eV": [0.1, 0.31, 0.37], "bonded_neighbours_Å": {"Hf30": "F147 1.88, F127 2.00, F138 2.03, F133 2.07, F109 2.11, N160 2.18"}, "bonds_that_tie_it_to_the_surface_Å": {"Hf30": [2.0, 2.03, 2.07, 2.11]}, "ligands'_bonds_to_metal_atoms_Å": ["NH₂: N160–Hf24 2.29, N160–Hf30 2.18"], "rise_from_its_starting_place_Å": 0.02, "bader_charges_e": {"Hf30": 2.86, "N160": -1.38, "sum over the ligands": -0.56}, "gap_eV": {"r²SCAN+rVV10": 5.17, "HSE06-D3(BJ)": 6.45}, "dipole_e_Å": 0.2}, {"state": "the surface with 2 NH₂ on its Hf atom and 2 F fewer", "formula": "Hf₃₂N₂H₄F₁₂₆", "other_starts_relaxed_by_dft_lie_higher_by_eV": [0.06, 0.29, 0.29, 0.47], "bonded_neighbours_Å": {"Hf30": "F146 1.88, F137 2.06, F132 2.07, F109 2.11, N162 2.17, N159 2.19"}, "bonds_that_tie_it_to_the_surface_Å": {"Hf30": [2.06, 2.07, 2.11]}, "ligands'_bonds_to_metal_atoms_Å": ["NH₂: N159–Hf24 2.28, N159–Hf30 2.19", "NH₂: N162–Hf21 2.31, N162–Hf30 2.17"], "rise_from_its_starting_place_Å": 0.04, "bader_charges_e": {"Hf30": 2.81, "N159": -1.38, "N162": -1.35, "sum over the ligands": -1.14}, "gap_eV": {"r²SCAN+rVV10": 5.11, "HSE06-D3(BJ)": 6.39}, "band_edges_from_the_vacuum_eV": {"r²SCAN+rVV10": {"highest_filled": -9.39, "lowest_empty": -4.28}, "HSE06-D3(BJ)": {"highest_filled": -10.25, "lowest_empty": -3.86}}, "dipole_e_Å": 0.42, "positions_Å": "Hf21 7.61 8.75 17.88; Hf24 2.93 2.67 17.90; Hf30 4.19 6.50 17.87; F109 5.45 5.90 16.29; F132 3.75 8.37 17.12; F137 2.83 6.05 16.39; F146 3.08 6.91 19.33; N159 4.18 4.44 18.62; H160 5.10 4.02 18.73; H161 3.81 4.54 19.56; N162 6.05 7.27 18.69; H163 5.82 7.74 19.57; H164 6.64 6.49 18.97"}, {"state": "NH₃", "formula": "NH₃", "bonded_neighbours_Å": {"H1": "N2 1.01"}, "bader_charges_e": {"H1": 0.35, "N2": -1.05}}, {"state": "HF", "formula": "HF", "bonded_neighbours_Å": {"H1": "F2 0.92"}, "bader_charges_e": {"H1": 0.72, "F2": -0.72}}, {"state": "the surface without its Hf atom and 4 F", "formula": "Hf₃₁F₁₂₄", "other_starts_relaxed_by_dft_lie_higher_by_eV": [0.05, 0.13, 0.31], "bonded_neighbours_Å": {"F136": "Hf30 1.91", "F115": "Hf24 1.88", "Hf21": "F126 1.88, F138 1.89, F108 2.01, F109 2.11, F125 2.13, F112 2.14", "Hf24": "F115 1.88, F140 1.89, F141 2.03, F116 2.07, F121 2.11, F130 2.13", "Hf29": "F143 1.86, F129 2.03, F123 2.05, F128 2.06, F127 2.06, F137 2.08", "Hf22": "F52 2.02, F50 2.03, F112 2.04, F53 2.04, F45 2.08, F118 2.08, F111 2.09", "F126": "Hf21 1.88", "Hf25": "F139 1.88, F131 1.91, F122 2.13, F141 2.14, F117 2.15, F114 2.16, F108 2.20"}, "gap_eV": {"r²SCAN+rVV10": 5.8, "HSE06-D3(BJ)": 7.39}, "dipole_e_Å": -0.1, "positions_Å": "Hf21 -1.84 -3.47 17.81; Hf22 -2.16 -6.42 15.01; Hf24 2.93 2.53 17.92; Hf25 -0.41 0.39 17.89; Hf29 2.57 10.26 16.90; F115 2.97 4.06 19.01; F126 -1.27 -4.56 19.22; F136 2.88 6.15 16.21"}, {"state": "HfF₂(NH₂)₂", "formula": "HfN₂H₄F₂", "bonded_neighbours_Å": {"Hf1": "F2 1.90, F3 1.90, N7 2.01, N4 2.01"}, "bader_charges_e": {"Hf1": 2.62, "F2": -0.72, "F3": -0.72, "N4": -1.36, "N7": -1.35}, "homo_lumo_gap_eV": {"r²SCAN+rVV10": 5.79, "HSE06-D3(BJ)": 6.28}, "positions_Å": "Hf1 7.58 8.20 7.30; F2 8.29 9.66 6.31; F3 6.26 7.28 6.29; N4 6.73 8.90 8.99; H5 5.95 9.54 9.03; H6 7.00 8.67 9.93; N7 9.05 6.95 7.85; H8 8.95 5.95 8.00; H9 10.03 7.19 7.94"}, {"state": "HfF₄", "formula": "HfF₄", "bonded_neighbours_Å": {"Hf1": "F5 1.89, F2 1.89, F4 1.89, F3 1.89"}, "bader_charges_e": {"Hf1": 2.78, "F5": -0.69}}]}, "run_times": ["r²SCAN+rVV10 relaxation in our DFT code, with the learned potential PET-MAD choosing the steps, 18 runs (155 to 164 atoms): 59 to 618 s each on 16 vCPUs (AMD EPYC, Intel Xeon).", "r²SCAN+rVV10 single point in our DFT code, with a search for lower electronic states, 18 runs (155 to 164 atoms): 144 to 589 s each on 16 vCPUs (AMD EPYC, AMD EPYC 9755, Intel Xeon).", "search for low forms with the learned potential PET-MAD and D3(BJ), 5 runs (155 to 164 atoms): 1,663 to 5,680 s each on 16 vCPUs (AMD EPYC, Intel Xeon).", "search for low forms with the learned potential PET-MAD and D3(BJ), 3 runs (155 to 160 atoms): 2,916 to 3,122 s each on 32 vCPUs (AMD EPYC).", "rev-vdW-DF2 single point in our DFT code, with a search for lower electronic states, 5 runs (155 to 164 atoms): 68 to 175 s each on 16 vCPUs (AMD EPYC, Intel Xeon 6975P-C).", "RPBE single point in our DFT code, with a search for lower electronic states, 5 runs (155 to 164 atoms): 55 to 119 s each on 16 vCPUs (AMD EPYC, Intel Xeon 6975P-C).", "HSE06-D3(BJ) single point in our DFT code, with a search for lower electronic states, 2 runs (155 to 160 atoms): 26 to 29 s each on one H200.", "ωB97M-V single point in our DFT code, with a search for lower electronic states, 2 runs (155 to 160 atoms): 72 to 75 s each on one H200.", "HSE06-D3(BJ) single point in our DFT code, with a search for lower electronic states, 3 runs (155 to 164 atoms): 26 to 32 s each on one H100.", "ωB97M-V single point in our DFT code, with a search for lower electronic states, 3 runs (155 to 164 atoms): 77 to 79 s each on one H100.", "search for a molecule's low forms with the learned potential OrbMol-v2, 4 runs (2 to 9 atoms): 16 to 31 s each on 8 vCPUs (AMD EPYC, Intel Xeon).", "r²SCAN+rVV10 relaxation of a molecule in our DFT code, with the learned potential OrbMol-v2 choosing the steps, 4 runs (2 to 9 atoms): 12 to 108 s each on 16 vCPUs (AMD EPYC, Intel Xeon).", "r²SCAN+rVV10 single point of a molecule in our DFT code, with a search for lower electronic states, 4 runs (2 to 9 atoms): 32 to 81 s each on 8 vCPUs (AMD EPYC, Intel Xeon).", "rev-vdW-DF2 single point of a molecule in our DFT code, with a search for lower electronic states, 4 runs (2 to 9 atoms): 18 to 50 s each on 8 vCPUs (AMD EPYC, Intel Xeon).", "RPBE single point of a molecule in our DFT code, with a search for lower electronic states, 4 runs (2 to 9 atoms): 9 to 29 s each on 8 vCPUs (AMD EPYC, Intel Xeon).", "HSE06-D3(BJ) single point of a molecule in our DFT code, with a search for lower electronic states, 2 runs (2 to 4 atoms): 19 to 54 s each on 8 vCPUs (AMD EPYC, Intel Xeon).", "ωB97M-V single point of a molecule in our DFT code, with a search for lower electronic states, 2 runs (2 to 4 atoms): 66 to 191 s each on 8 vCPUs (AMD EPYC, Intel Xeon).", "HSE06-D3(BJ) single point of a molecule in our DFT code, with a search for lower electronic states (9 atoms): 12 s on one H100.", "ωB97M-V single point of a molecule in our DFT code, with a search for lower electronic states, 2 runs (5 to 9 atoms): 17 s each on one H100.", "HSE06-D3(BJ) single point of a molecule in our DFT code, with a search for lower electronic states (5 atoms): 11 s on one H200.", "r²SCAN+rVV10 single point of the bulk crystal in our DFT code, with a search for lower electronic states (30 atoms): 32 s on 16 vCPUs (AMD EPYC).", "rev-vdW-DF2 single point of the bulk crystal in our DFT code, with a search for lower electronic states (30 atoms): 13 s on 16 vCPUs (AMD EPYC).", "RPBE single point of the bulk crystal in our DFT code, with a search for lower electronic states (30 atoms): 12 s on 16 vCPUs (AMD EPYC).", "HSE06-D3(BJ) single point of the bulk crystal in our DFT code, with a search for lower electronic states (30 atoms): 26 s on one H200.", "ωB97M-V single point of the bulk crystal in our DFT code, with a search for lower electronic states (30 atoms): 43 s on one H200."]}